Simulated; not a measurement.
{"formula": "AgSnSb2Te4", "space_group": "P2/m", "property": "orbital make-up of the electronic states", "method": {"name": "r²SCAN+rVV10, with Löwdin's projections of the states", "program": "our DFT code", "known_error": "In our tests on 61 crystals, our DFT code and VASP agreed within 0.05 eV on a centre and 1 point on a share nine times in ten, but another choice of orbitals often changes a share by 10 to 60% of itself, and typically moves a centre by 0.1 eV, or by 0.3 for an early metal's d and 0.7 for a metal's p."}, "notes": ["Our DFT code projects the states on free atoms' orbitals, made orthogonal by Löwdin's method, and our own script averages over energy, so counts and shares are approximate.", "A shell's centre is the mean energy of the middle 80% of its filled states, over all its element's atoms, and its marks are the means around their 10% and 90% points. Its count includes its share of the bonds, so a formally empty shell has one too.", "Energies are from the Fermi level, and states are counted down to −12 eV, or −17 for Sn 5s, Sn 5p, Sb 5s, Sb 5p, Te 5s and Te 5p. A shell may have gaps between its marks, so its centre is a mean and needn't be a level. Weight in a distant band can pull a mark far out, and the centre too.", "Densities of states are of both spins, and are converged to about 5%, except beside narrow peaks and in dips. Those at the Fermi level are averaged over about 0.1 eV, so beside a steep edge they take in its tail.", "The rest of the states lies in shells that aren't named, such as most elements' outer s, or in no orbital, as between the atoms. Most metals' empty p shells aren't projected on, so their neighbours' counts and shares take in part of that weight.", "These states are calculated without spin–orbit coupling, which would split Sb 5p, Sn 5p and Te 5p."], "structure": {"cell": {"a": 7.538, "b": 4.385, "c": 7.536, "beta": 109.34}, "sites": [["Ag", "1a", 0, 0, 0], ["Sn", "1e", 0.5, 0.5, 0], ["Sb", "1f", 0, 0.5, 0.5], ["Sb", "1g", 0.5, 0, 0.5], ["Te", "2m", 0.2432, 0, 0.7557], ["Te", "2n", 0.243, 0.5, 0.2434]], "relaxed_in": "r²SCAN+rVV10", "starting_structure": "a calculated one from the Alexandria database"}, "values": {"filled_shells": {"Ag 4d": {"electrons_per_atom": 9.9, "centre_eV": -4.66, "lower_mark_eV": -5.3, "upper_mark_eV": -3.5}, "Sn 5s": {"electrons_per_atom": 1.8, "centre_eV": -6.87, "lower_mark_eV": -10.7, "upper_mark_eV": -1.7}, "Sn 5p": {"electrons_per_atom": 2.2, "centre_eV": null, "lower_mark_eV": null, "upper_mark_eV": -0.7}, "Sb 5s": {"electrons_per_atom": 1.9, "centre_eV": -9.41, "lower_mark_eV": -12.8, "upper_mark_eV": -3.0}, "Sb 5p": {"electrons_per_atom": 2.9, "centre_eV": -3.98, "lower_mark_eV": null, "upper_mark_eV": -1.0}, "Te 5s": {"electrons_per_atom": 1.8, "centre_eV": -11.95, "lower_mark_eV": -13.2, "upper_mark_eV": -7.1}, "Te 5p": {"electrons_per_atom": 4.3, "centre_eV": -3.57, "lower_mark_eV": -6.8, "upper_mark_eV": -1.4}}, "states_at_the_fermi_level_per_eV_per_atom": 0.6, "mean_states_per_eV_per_atom_in_ranges_from_the_fermi_level": {"−1.5 to 0 eV": 0.31, "−0.3 to 0 eV": 0.39, "0 to 0.3 eV": 0.54, "0 to 1.5 eV": 0.59}, "shares_at_the_fermi_level_percent": {"Sb 5p": 44, "Sn 5p": 20, "Te 5p": 16, "Te 5s": 6, "Sb 5s": 1, "Sn 5s": 1, "the rest": 12}, "states_at_the_fermi_level_per_eV_per_atom_of_its_element": {"Ag 4d": 0.019, "Sn 5s": 0.029, "Sn 5p": 0.97, "Sb 5s": 0.015, "Sb 5p": 1.07, "Te 5s": 0.069, "Te 5p": 0.2}}, "ground_state": {"method": "r²SCAN+rVV10", "program": "our DFT code", "energy_above_hull_meV_per_atom": 76, "magnetic_order": "none"}, "notes_on_the_results": {"notes": ["Part of Sn 5p lies far down, among the s bands, which pull its lower mark down to −11.8 eV, and can pull its centre too, which comes out at −4.34 eV, so neither is given as a value.", "Part of Sb 5p lies far down, among the s bands, which pull its lower mark down to −9.1 eV, so that isn't given as a value.", "Within 1.5 eV of the Fermi level the density of states, per eV and atom and averaged over about 0.1 eV, is highest (0.69) at +0.60 eV. Within 1.5 eV of the Fermi level it is lowest (0.016) at −0.50 eV."]}, "run_times": {"this_property": ["Our DFT code, r²SCAN+rVV10 single point with density of states (8 atoms, 200 k-points, 1,350-point k-mesh for the density of states): 40 s on 16 vCPUs (AMD EPYC)."]}}